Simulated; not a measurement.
{"property": "binding energies and charge levels of a defect pair", "host": "crystalline InGaZnO₄, with Ga and Zn ordered in rows", "formula": "InGaZnO4", "space_group": "P2/m", "defect": "Ga on a site of Zn next to a vacancy of Zn", "symbol": "Ga_Zn–v_Zn", "method": "The defects' values and the gaps are calculated by DFT, and not measured. The main ones are the hybrid HSE06's, with PBE0's and r²SCAN's beside them where those were obtained. The program is the DFT code, a plane-wave PAW code, at 420 eV, with one mean-value k-point in each supercell. In every functional the cell is held at r²SCAN's lattice, and the host's sites and the distances between them are r²SCAN's. At each charge r²SCAN relaxed many starts in the small cell (sites, bonds made or broken, spins and random moves), and the best of those in the main cell. HSE06 then relaxed the best few at the charges that might be stable, with further starts where a carrier might settle on one atom. PBE0, whose gap is wider, relaxed HSE06's lowest states again. Charged cells have Kumagai and Oba's correction (Phys. Rev. B 89, 195205), by our own code, with the static permittivity. Band edges are the perfect crystal's in the same functional, a hybrid's from a coarse mesh plus r²SCAN's change to a fine one, and they aren't shifted to the measured gap. As a check of the size, r²SCAN's lowest structures were relaxed again in the large cell. There is no spin–orbit coupling, dispersion term or vibrational energy. Each run's spin is collinear and fixed. Open shells with no net spin were tried only on dangling bonds in a covalent crystal, or where some moments had turned over by themselves. Holes on separate anions were mostly tried only with parallel spins, so their net spin is undecided.", "known_error": "Against 60 measured levels of pairs, most of them in Si and none a deep one in an oxide, this method's HSE06 missed by 0.09 eV on average and by at most 0.42, so close levels or spins may be in the wrong order, and 14 of the 60 came out metastable or at or beyond a band's edge. Against 18 measured binding energies HSE06 missed by 0.21 eV on average and by at most 0.74, nearly always binding too strongly. Other functionals' values weren't checked against measurements. Levels in wide-gap oxides and nitrides are probably less sure, since they move with the share of exact exchange. The large cell moved about 95% of r²SCAN's levels and bindings by 0.09 eV or less, though it tends to move a layered host's further. Searching 61 defects again, with three times the random moves, found a lower state in HSE06 for 5 of them, by 0.2 to 0.5 eV, and at 7 of 183 stable charges.", "definitions": "The two parts are nearest neighbours of their kinds of site, and an interstitial lies beside its partner or on an atom beside it. A binding energy is the separate parts' energy less the pair's, so it's positive where they attract. At a fixed charge the parts share it in the cheapest way that their counted states allow, which may leave a hole (h⁺) or an electron (e⁻) to the crystal. At a given Fermi level each has its own stable charge, and electrons come and go at that level. A neutral defect is the lowest of its neutral state and its charged ones with their carriers given to the crystal, at the band's edge or self-trapped. Each charge has the lowest sites, shape and spin that were found for it, so a level may join states on unlike sites. Levels are thermodynamic. Stable charges, structures and unlabelled values are HSE06's. A level at or just beyond an edge is of a localised state, and may lie inside the real gap, above all where HSE06's is too narrow. Another functional's values are for the same charges, from its own valence band, and may lie outside its own gap. They're left out where no such state was obtained in it, or its lowest isn't counted. A state isn't counted if a carrier has over 30% of its weight spread on the far half of the atoms, so shallow, hydrogen-like levels are missing, and such a donor or acceptor shows as charged across the gap. Nor is one in which the host breaks down at an extreme charge, by joining its anions with more holes than the parts bring or by further atoms leaving their sites, though most that have a milder charge's shape do count, as do most pairs with v_O at +2. Such states weren't searched in full. A state's energy is its cell's less the perfect cell's, with its electrons exchanged at the valence band's top and no reservoir for its atoms. Its nearest atoms are in Å from its middle. An atom's moment is the spin in its share of the cell, which can be a neighbour's dangling bond's. A small v is a vacancy.", "notes_with_values_in_HSE06_unless_they_name_another_method": ["Some of these results are doubtful; see the notes after them."], "band_gap_eV": {"HSE06": 2.98, "PBE0": 3.68, "r2SCAN": 1.78}, "binding_energies": {"at_fixed_charge": [{"reaction": "Ga_Zn(+1) + v_Zn(+1) → Ga_Zn–v_Zn(+2)", "binding_eV": {"HSE06": 0.12, "r2SCAN": 0.1}}, {"reaction": "Ga_Zn(+1) + v_Zn(-2) → Ga_Zn–v_Zn(-1)", "binding_eV": {"HSE06": 0.89, "PBE0": 0.89, "r2SCAN": 0.89, "r2SCAN_in_the_large_cell": 0.9}}], "by_fermi_level_in_HSE06": [{"fermi_level": "the valence band's top", "reaction": "Ga_Zn(+1) + v_Zn(+1) → Ga_Zn–v_Zn(+2)", "doubt": "Undecided, since in HSE06 it would move by -0.7 eV with the rearranged states that aren't counted.", "binding_eV": {"HSE06": 0.12}}, {"fermi_level": "mid-gap", "reaction": "Ga_Zn(+1) + v_Zn(-2) → Ga_Zn–v_Zn(-1)", "binding_eV": {"HSE06": 0.89}}, {"fermi_level": "the conduction band's bottom", "reaction": "Ga_Zn(+1) + v_Zn(-2) → Ga_Zn–v_Zn(-1)", "binding_eV": {"HSE06": 0.89}}], "between_neutral_defects_in_HSE06": {"binding_eV": {"HSE06": 2.37}, "with_their_carriers_in_the_crystal": ["Ga_Zn(+1)"]}, "further_apart_in_r2SCAN": {"charge": -1, "about": "Some pairings beyond nearest neighbours, on the nearest pair's kinds of site, each relaxed once at its spin, with no search. A negative energy means that it's bound more strongly.", "pairings": [{"sites_apart_Å": 4.61, "energy_above_the_nearest_pair_eV": {"r2SCAN": 0.24}}, {"sites_apart_Å": 4.68, "energy_above_the_nearest_pair_eV": {"r2SCAN": 0.17}}]}}, "stable_charges_in_HSE06": [2, -1], "charge_transition_levels": [{"transition": "(+2/-1)", "above_valence_band_eV": {"HSE06": 0.94, "r2SCAN": -0.05}, "below_conduction_band_in_HSE06_eV": 2.04}], "levels_of_metastable_charges_between": [{"transition": "(+2/+1)", "above_valence_band_eV": {"HSE06": 1.02, "r2SCAN": 0.07}, "below_conduction_band_in_HSE06_eV": 1.96}, {"transition": "(+1/0)", "above_valence_band_eV": {"HSE06": 0.98, "r2SCAN": -0.33}, "below_conduction_band_in_HSE06_eV": 2.0}, {"transition": "(0/-1)", "above_valence_band_eV": {"HSE06": 0.82, "r2SCAN": 0.12}, "below_conduction_band_in_HSE06_eV": 2.16}], "parts_alone": {"Ga_Zn": {"stable_charges_in_HSE06": [1], "charge_transition_levels": []}, "v_Zn": {"stable_charges_in_HSE06": [1, -2], "charge_transition_levels": [{"transition": "(+1/-2)", "above_valence_band_eV": {"HSE06": 1.2, "r2SCAN": 0.21}, "below_conduction_band_in_HSE06_eV": 1.78}], "levels_of_metastable_charges_between": [{"transition": "(+1/0)", "above_valence_band_eV": {"HSE06": 1.27}, "below_conduction_band_in_HSE06_eV": 1.72}, {"transition": "(0/-1)", "above_valence_band_eV": {"HSE06": 1.22, "PBE0": 1.6}, "below_conduction_band_in_HSE06_eV": 1.76}, {"transition": "(-1/-2)", "above_valence_band_eV": {"HSE06": 1.11, "PBE0": 1.49, "r2SCAN": 0.51, "r2SCAN_in_the_large_cell": 0.51}, "below_conduction_band_in_HSE06_eV": 1.88}]}}, "states": [{"method": "HSE06", "charge": 3, "stable_for_fermi_levels_eV": null, "net_spin_μB": 0, "structure": "One Ga lies on a 5-fold site of Zn, with 5 O at 1.85 to 2.25 Å. A 5-fold site of Zn is empty, 3.35 Å from the Ga. Of the host's other atoms, these have drawn together: O–O from 2.91 to 1.49 Å. Of the host's other atoms, these have drawn apart: O–In from 2.21 to 3.01 Å.", "energy_eV": {"HSE06": 2859.309}, "of_which_Kumagai_Oba_correction_eV": 0.692}, {"method": "HSE06", "charge": 2, "stable_for_fermi_levels_eV": [0.0, 0.94], "net_spin_μB": 1, "structure": "One O lies between the sites, with 1 O at 1.31 Å and 1 In at 2.37 Å. One Ga lies on a 5-fold site of Zn, with 5 O at 1.88 to 2.04 Å. A 5-fold site of Zn is empty, 1.32 Å from the O and 3.14 Å from the Ga. A 4-fold site of O is empty, 1.33 Å from the O and 4.85 Å from the Ga. The two empty sites are 1.98 Å apart. Those two atoms are 4.23 Å apart. Its largest moments, in μB, are 0.59 on O and 0.35 on O.", "energy_eV": {"HSE06": 2856.375}, "of_which_Kumagai_Oba_correction_eV": 0.288, "nearest_atoms": ["O 0.96 -0.13 -0.87", "Ga -1.41 -0.59 2.61", "O 1.77 -0.43 0.11", "O -3.06 0.32 2.52", "O -1.46 -2.47 2.53", "O 0.25 0.32 2.54", "O -1.37 -0.56 4.60", "O -1.61 -0.71 0.58", "O 0.31 2.36 0.56", "In 2.02 -0.65 -2.92", "In 0.25 2.44 -2.95", "In -1.54 -0.67 -3.10", "O 1.81 1.28 -3.73", "O 0.26 -1.47 -3.87", "O -1.33 1.29 -3.90", "O 1.90 -2.52 -1.84", "Zn 1.85 -2.64 0.14", "O 3.62 0.38 -1.77", "Ga 3.61 0.46 0.15"], "next_state_found": {"method": "HSE06", "higher_by_eV": {"HSE06": 1.25}, "net_spin_μB": 3, "structure": "One Ga lies on a 5-fold site of Zn, with 5 O at 1.87 to 2.07 Å. A 5-fold site of Zn is empty, 3.14 Å from the Ga. Its largest moments, in μB, are 0.87 on O, 0.86 on O and 0.86 on O."}}, {"method": "HSE06", "charge": 1, "stable_for_fermi_levels_eV": null, "net_spin_μB": 0, "structure": "One O lies between the sites, with 1 O at 1.46 Å and 1 In at 2.10 Å. One Ga lies on a 5-fold site of Zn, with 5 O at 1.88 to 2.03 Å. A 5-fold site of Zn is empty, 1.47 Å from the O and 3.14 Å from the Ga. A 4-fold site of O is empty, 1.13 Å from the O and 4.85 Å from the Ga. The two empty sites are 1.98 Å apart. Those two atoms are 4.46 Å apart.", "energy_eV": {"HSE06": 2857.392}, "of_which_Kumagai_Oba_correction_eV": 0.005}, {"method": "HSE06", "charge": 0, "stable_for_fermi_levels_eV": null, "net_spin_μB": 1, "structure": "One Ga lies on a 5-fold site of Zn, with 5 O at 1.88 to 2.05 Å. A 5-fold site of Zn is empty, 3.12 Å from the Ga. Its largest moments, in μB, are 0.85 on O.", "energy_eV": {"HSE06": 2858.374}, "of_which_Kumagai_Oba_correction_eV": 0}, {"method": "HSE06", "charge": -1, "stable_for_fermi_levels_eV": [0.94, 2.98], "net_spin_μB": 0, "structure": "One Ga lies on a 5-fold site of Zn, with 5 O at 1.88 to 2.03 Å. A 5-fold site of Zn is empty, 3.13 Å from the Ga.", "energy_eV": {"HSE06": 2859.193}, "of_which_Kumagai_Oba_correction_eV": 0.245, "nearest_atoms": ["Ga 0.82 0.47 -1.24", "O -0.80 -0.47 -1.24", "O 2.48 -0.43 -1.18", "O 0.87 2.36 -1.17", "O 0.81 0.47 -3.24", "O 1.04 0.60 0.77", "O -0.76 -0.44 3.31", "O -2.62 0.48 0.76", "O -0.88 -2.51 0.75"], "next_state_found": {"method": "HSE06", "higher_by_eV": {"HSE06": 0.13}, "net_spin_μB": 0, "structure": "One Ga lies on a 5-fold site of Zn, with 5 O at 1.82 to 2.30 Å. A 5-fold site of Zn is empty, 3.28 Å from the Ga."}}], "search": {"charges_tried": [-3, -2, -1, 0, 1, 2, 3], "r2SCAN_relaxations_in_the_small_cell": 314, "r2SCAN_relaxations_in_the_main_cell": 29, "HSE06_relaxations": 27}, "host_crystal": {"lattice": "relaxed in r²SCAN", "primitive_cell_Å": ["6.6339 0.0247 0.0277", "-1.6478 2.8541 0.0000", "1.6985 0.9806 8.6079"], "atoms_Å": ["Ga 1.6543 2.8578 0.0470", "In 1.6927 2.8800 5.5759", "Ga 0.0327 1.9216 2.4968", "O 1.6350 2.8467 2.2002", "O 0.0520 1.9327 0.3436", "O 6.6606 1.9428 4.4664", "O 5.0066 0.9878 6.7130", "Zn 1.6929 0.9774 8.5639", "In 5.0097 2.8923 5.5897", "Zn 3.3403 1.9285 2.5878", "O 5.0529 2.9173 2.3209", "O 3.2680 1.8868 0.2505", "O 3.3670 1.9440 4.5695", "O 1.6662 0.9620 6.5822"], "static_permittivity_in_r2SCAN_xx_yy_zz": [9.2, 9.1, 17.2], "supercells": {"small": {"atoms": 84, "nearest_image_Å": 9.9}, "main": {"atoms": 168, "nearest_image_Å": 13.2, "matrix": [[-2, -3, 1], [0, 3, -1], [-1, -3, -1]], "k_point": [0.147, 0.187, -0.292]}, "large": {"atoms": 336, "nearest_image_Å": 17.3}}}, "notes_on_the_results": {"notes_with_values_in_HSE06_unless_they_name_another_method": ["Ga_Zn–v_Zn(+2) has more of the host's atoms off their sites than at -1, so its further carriers may be held by the rearranged host as much as by the defect.", "Ga_Zn–v_Zn(+2) wasn't searched in full, and its shape wasn't carried to further charges.", "v_Zn(+1) has more of the host's atoms off their sites than at -2, so its further carriers may be held by the rearranged host as much as by the defect.", "v_Zn(+1) wasn't searched in full, and its shape wasn't carried to further charges or to pairs, so a pair's binding against it may be too weak.", "v_Zn(0) has more of the host's atoms off their sites than at -2, so its further carriers may be held by the rearranged host as much as by the defect.", "v_Zn(+2) has a state in which atoms of the host have joined or left their sites to take the further holes, which isn't counted. It would lie under the less positive charges for a Fermi level below 0.72 eV."]}, "run_times": ["search of many r²SCAN relaxations, four at a time, in the small cell, 12 runs (83 to 84 atoms): 394 to 2,416 s each on 16 vCPUs (AMD EPYC).", "r²SCAN relaxation, in the main cell, 32 runs: 60 to 513 s each on 8 vCPUs (AMD EPYC, Intel Xeon).", "HSE06 band edges, in the primitive cell (14 atoms): 20 s on 32 vCPUs (AMD EPYC).", "r²SCAN band edges, in the primitive cell, 2 runs (14 atoms): 8 to 75 s each on 32 vCPUs (AMD EPYC).", "HSE06 relaxation, in the main cell, 28 runs: 7 to 37 s each on one H100.", "r²SCAN relaxation, in the large cell: 64 s on 32 vCPUs (AMD EPYC).", "r²SCAN relaxation, in the large cell, 2 runs: 7 to 8 s each on one H100.", "PBE0 relaxation, in the main cell, 3 runs: 6 to 7 s each on one H100.", "PBE0 band edges, in the primitive cell (14 atoms): 19 s on 32 vCPUs (AMD EPYC)."]}